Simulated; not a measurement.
{"formula": "Al2SbAs", "space_group": "P-4m2", "property": "point defect", "of": {"defect": "As on Sb's site"}, "method": {"name": "DD-RSH-CAM supercell at one k-point, with the atoms relaxed from where r²SCAN+rVV10 left them after a search in PBEsol, and corrected for its size, with r²SCAN+rVV10's changes of energy in a larger supercell of 96 atoms", "program": "VASP 6.6.1, with our DFT code for the band gap and the permittivities, and pydefect 0.10.1 for the correction", "known_error": "This sort of defect wasn't checked systematically, but donors' levels deeper than 0.1 eV were 0.4 eV from measured ones on average, and anion vacancies' 0.2 eV; those tests had no larger supercell and no relaxation in the hybrid."}, "notes": ["Charges from +2 to −2 were calculated, in a supercell of 48 atoms whose images lie 11.1 Å apart. There, at one mean-value k-point, away from Γ, VASP relaxed 14 defect structures with PBEsol, and then, with r²SCAN+rVV10, the best at each charge that the defect held. A relaxation stops, often at its first step in the second functional, once it is predicted to gain under 4 meV more in the first or 8 meV in the second, and that gain is counted. One that runs out of steps may have up to 50 meV left. The size correction (after Kumagai and Oba) uses a static permittivity of 11.0 to 11.2 by axis.", "An electron that might trap itself beside it wasn't sought. Only the nearest neighbours are listed, so longer bonds may be left out.", "The remaining notes are on the crystal's structure and ground state.", "Without spin–orbit coupling, a narrow gap in r²SCAN+rVV10 of a compound of Sb, Te, Hg or Tl can be too wide as well as too narrow.", "With spin–orbit coupling a gap in r²SCAN+rVV10 is usually too narrow, so it needn't be nearer the real one than the gap without."], "values": {"host_band_gap_eV": 1.48, "stable_charges": [0], "transition_levels": []}, "structure": {"cell": {"a": 4.177, "c": 5.92}, "sites": [["Al", "2g", 0, 0.5, 0.2692], ["Sb", "1a", 0, 0, 0], ["As", "1c", 0.5, 0.5, 0.5]], "relaxed_in": "r²SCAN+rVV10", "starting_structure": "an ordered model of a disordered alloy, made by putting other elements into a structure from the Materials Project or the Crystallography Open Database and relaxing it with the learned potential PET-OMat"}, "ground_state": {"method": "r²SCAN+rVV10", "program": "our DFT code", "energy_above_hull_meV_per_atom": 37, "magnetic_order": "none"}, "repeats": [{"of": "the study of a defect in DD-RSH-CAM", "report": ["Our DFT code repeated one DD-RSH-CAM run for each charge that counts, on the structure that was picked from VASP's runs, with its own PAW files. Counting from the valence-band top, it has no level in the gap. VASP's values are in brackets. The relaxations, the gap, the step from the supercell's k-point to the true valence-band top and the permittivity weren't repeated. Our DFT code's orbitals weren't examined, so VASP's runs decide which states count. The larger supercell wasn't repeated, so our DFT code's energies are the first one's, with the changes that VASP found in the larger.", "VASP finds no donor level, and the states that our DFT code repeated give none. VASP finds no acceptor level, and the states that our DFT code repeated give none."], "run_times": {"this_calculation": ["Our DFT code, DD-RSH-CAM single point, 2 runs (48 atoms, 1 k-point): 2.6 to 2.9 min each on 16 vCPUs (AMD EPYC).", "Our DFT code, r²SCAN+rVV10 single point with band energies (4 atoms, 245 k-points, bands at 26 k-points): 8 s on 4 vCPUs (AMD EPYC).", "Together these used 89 vCPU-minutes."]}}], "notes_on_the_results": {"notes": ["VASP then relaxed the perfect cell and one of the defect's structures in DD-RSH-CAM, on the same lattice but without dispersion forces. The perfect cell's atoms moved by up to 0.02 Å, which gained 0.04 eV, and the defect's structures were given the same moves beforehand. The valence-band top is the perfect cell's highest level, moved by r²SCAN's step from its k-point to the true top. The gap of 1.48 eV is DD-RSH-CAM's by our DFT code on r²SCAN's structure, plus the 0.06 eV by which relaxing widened it at the cell's k-point. These values leave out spin–orbit coupling, which narrows the ground state's gap by 0.17 eV. DD-RSH-CAM's share of exact exchange falls from 100% at short range to 11% at long range, which is the inverse of the crystal's electronic permittivity, and is half way between at 0.4 Å.", "With r²SCAN+rVV10, VASP also relaxed the states that are stable or nearly so in a larger supercell, of 96 atoms whose images lie 14.5 Å apart, and corrected them likewise. That changed their energies by 0.00 eV at 0. DD-RSH-CAM wasn't run in that cell, and its energies at those charges are given the same changes.", "The defect is neutral at every Fermi level, with no level found in the gap. No positive state was found to be stable in the gap. No negative state was found to be stable in the gap.", "Counting from the valence-band top, the study from r²SCAN+rVV10's energies, in HSE06's gap of 1.3 eV, has no level in the gap.", "At a charge of 0, it has 4 Al at 2.49 Å, where Sb had 4 Al at 2.62 Å.", "The defect's own relaxation in DD-RSH-CAM gained 0.01 eV at 0."]}, "run_times": {"this_property": ["Our DFT code, r²SCAN DFPT permittivity and Born charges with their ground state (4 atoms, 216 k-points, 1,000-point k-mesh for the density and further k-points of its own for the field's response): 42 s on 4 vCPUs (AMD EPYC).", "Our DFT code, RPA@r²SCAN dielectric matrix at one q-point with its ground state (4 atoms, 4 k-points, 927 empty bands, 150 eV screening cutoff): 6 s on 16 vCPUs (AMD EPYC).", "Our DFT code, DD-RSH-CAM single point (4 atoms, 245 k-points): 23 s on 16 vCPUs (AMD EPYC).", "Our DFT code, DD-RSH-CAM's screened stand-in single point with band energies (4 atoms, 245 k-points, bands at 4 k-points): 59 s on 16 vCPUs (AMD EPYC).", "Our DFT code, r²SCAN single point, 2 runs (4 atoms): 5 s (96 k-points) and 9 s (392 k-points) on 4 vCPUs (AMD EPYC).", "Our DFT code, r²SCAN single point with band energies, 3 runs (4 atoms): from 5 s (96 k-points, bands at 78 k-points) to 5 s (245 k-points, bands at 4 k-points) on 4 vCPUs (AMD EPYC), summing to 15 s.", "Our DFT code, HSE06 single point with band energies (4 atoms, 245 k-points, bands at 4 k-points): 29 s on 16 vCPUs (AMD EPYC).", "Our DFT code, r²SCAN DFPT Γ-point phonons, permittivity and Born charges with their ground state (4 atoms, 216 k-points, 1,000-point k-mesh for the density and further k-points of its own for the field's response): 54 s on 4 vCPUs (AMD EPYC).", "pydefect, finite-size charge corrections, 14 runs: 2 to 3 s each on 4 vCPUs, summing to 33 s.", "Its runs, timed or not, include those on the perfect crystal, and the semilocal search for the defect's structures."]}}